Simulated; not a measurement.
{"formula": "LaCo6Si4", "space_group": "P-6m2", "property": "Bader charges", "method": {"name": "r²SCAN, with Bader's analysis of the density", "program": "our DFT code", "known_error": "In our tests on over 100 crystals, our DFT code's and VASP's mean charges of an element differed by 0.01 e in the median, and by about 0.3 e at most, in perchlorates, where our DFT code's match a calculation with all the electrons."}, "notes": ["Sites are numbered by element in the order of the structure's list, and are given only where an element's atoms differ by 0.05 e or more.", "A Bader charge is not an oxidation state: in a salt it's usually smaller, and in an alloy it also counts how the atoms share the space.", "Our own script averages the atoms' charges, and gives any maximum of the density on a bond between two like atoms of a non-metal or metalloid to those atoms.", "Electrons between the atoms, as in an electride, count as an atom's unless the density has a maximum there.", "The remaining notes are on the crystal's structure and ground state.", "r²SCAN puts the magnetic metals Cr, Fe and Co too low in energy beside many of their compounds, so one that has been made can seem unstable, most of all where that element is among its competing phases.", "r²SCAN can give a metal moments that are too large, or that the real one lacks, and can choose the wrong order."], "structure": {"cell": {"a": 6.623, "c": 3.657}, "sites": [["La", "1a", 0, 0, 0], ["Co", "3j", 0.5347, 0.4653, 0], ["Co", "3k", 0.2081, 0.7919, 0.5], ["Si", "1c", "1/3", "2/3", 0], ["Si", "3k", 0.796, 0.204, 0.5]], "relaxed_in": "r²SCAN", "starting_structure": "a calculated one from the Alexandria database"}, "values": {"mean_charges_e": {"La": 1.41, "Co": -0.29, "Si": 0.09}, "charges_of_unlike_sites_e": {"Co1": -0.33, "Co2": -0.26, "Si1": 0.3, "Si2": 0.02}, "mean_basin_volumes_Å3": {"La": 18.2, "Co": 12.0, "Si": 12.2}}, "ground_state": {"method": "r²SCAN", "program": "our DFT code", "energy_above_hull_meV_per_atom": 44, "magnetic_order": "antiferromagnetic"}, "run_times": {"this_property": ["Our DFT code, r²SCAN single point with Bader charges (22 atoms, 384 k-points, spin-polarised): 3.8 min on 16 vCPUs (AMD EPYC)."]}}